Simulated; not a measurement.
{"formula": "Ca3Rh4Ga2", "space_group": "C2/m", "property": "plasma frequency and Fermi velocity", "method": {"name": "r²SCAN", "program": "The DFT code and BoltzTraP2 26.3.1", "known_error": "In our tests on 28 metals, its plasma frequencies missed the measured ones by 13% in the median and were mostly too high, most of all in the magnets Fe and FeSn, at 1.7 and 2.6 times the measured."}, "notes": ["BoltzTraP2 interpolated the bands from 907 irreducible k-points. The sums over the Fermi surface are at 300 K, without spin–orbit coupling. The plasma frequency is Drude's, unscreened. All electrons are taken to have one mean free path λ, which isn't calculated. Correlations that make electrons heavier are left out."], "structure": {"cell": {"a": 10.465, "b": 4.106, "c": 8.576, "beta": 98.79}, "sites": [["Ca", "2a", 0, 0, 0], ["Ca", "4i", 0.3713, 0, 0.6236], ["Rh", "4i", 0.0819, 0, 0.6298], ["Rh", "4i", 0.2609, 0, 0.9131], ["Ga", "4i", 0.3294, 0, 0.2253]], "relaxed_in": "r²SCAN", "starting_structure": "a calculated one from the Alexandria database"}, "values": {"plasma_frequency_eV": 3.18, "rms_fermi_velocity_1e5_m_per_s": 4.2, "resistivity_times_mean_free_path_1e-16_ohm_m2": 22.8, "lowest_plasma_frequency_eV": 2.19, "highest_plasma_frequency_eV": 4.1, "resistivity_times_mean_free_path_along_best_axis_1e-16_ohm_m2": 14.6, "resistivity_times_mean_free_path_along_worst_axis_1e-16_ohm_m2": 42.1}, "ground_state": {"method": "r²SCAN", "program": "dft", "energy_above_hull_meV_per_atom": 79, "magnetic_order": "none"}, "notes_on_the_results": {"notes": ["The plasma frequency is 4.10 eV along b, 2.93 at 3° from [101] and 2.19 at 9° from [10−1], with a root mean square of 3.18. On their own k-mesh, these sums have 0.44 states per eV and atom at the Fermi level.", "The resistivity times λ is 14.6 × 10⁻¹⁶ Ω m² along b, 25.2 along [101] and 42.1 at 11° from [10−1], with a harmonic mean of 22.8."]}, "run_times": {"this_property": ["r²SCAN single point with band energies, 5 runs (9 atoms, 240 k-points): from 10 s (bands at 128 k-points) to 25 s (bands at 907 k-points) on 16 vCPUs (AMD EPYC), summing to 85 s.", "BoltzTraP2, band interpolation and Boltzmann transport, 3 runs (9 atoms, 6 bands): from 4 s (128 irreducible k-points) to 6 s (907 irreducible k-points) on 4 vCPUs, summing to 14 s.", "Together these used 24 vCPU-minutes."]}}